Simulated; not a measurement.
{"material": "amorphous Zn₂SnO₄", "nominal_atomic_percent": {"O": 57.14, "Sn": 14.29, "Zn": 28.57}, "how_its_cells_were_made": "The learned potential PET-MAD-S 1.6 cooled 6 melts of about 98 atoms (starting temperature 3100 to 3900 K) at 68 to 87 K/ps, with its pressure corrected to DFT's, to 45% of their starting temperature, and then to 300 K in a few ps. VASP, in r²SCAN+rVV10 without spin, then relaxed each glass's atoms and volume at 0 K. Springs kept the hot anions from pairing. So fast a quench leaves more disorder than a real glass has, and the composition may really crystallise or unmix.", "cell": "Number 2 of 6. One cell's values scatter about the glass's.", "atoms_in_the_cell": {"O": 56, "Sn": 14, "Zn": 28}, "structure": {"method": "A learned potential's quench, last relaxed in r²SCAN+rVV10 by our DFT code.", "cubic_cell_side_angstrom": 10.539, "positions_angstrom": {"O": [[3.68, 1.03, 5.2], [6.43, 6.07, 1.59], [3.81, 3.94, 6.11], [4.16, 6.14, 4.13], [6.97, 8.99, 0.84], [0.62, 1.31, 1.9], [6.18, 6.77, 9.43], [9.17, 10.54, 8.83], [9.64, 4.89, 5.01], [1.93, 8.27, 1.57], [3.64, 8.83, 7.13], [1.01, 5.62, 0.05], [2.83, 8.78, 4.31], [1.75, 5.94, 3.09], [0.43, 0.3, 4.35], [3.02, 0.58, 2.43], [5.53, 1.24, 3.09], [10.04, 9.42, 1.52], [3.58, 6.02, 1.08], [1.38, 3.09, 5.12], [0.43, 8.11, 6.81], [1.6, 0.44, 9.94], [6.38, 1.41, 6.04], [0.07, 5.46, 7.55], [6.25, 3.8, 4.4], [0.34, 3.87, 2.36], [2.91, 3.16, 0.44], [1.44, 0.01, 6.94], [9.03, 7.97, 9.66], [10.48, 7.96, 4.3], [8.3, 3.98, 1.78], [9.15, 2.19, 6.97], [5.42, 9.26, 5.12], [8.62, 10.18, 6.03], [8.33, 7.29, 6.66], [4.85, 8.66, 2.42], [8.38, 5.08, 9.35], [8.86, 1.77, 3.55], [7.01, 6.99, 4.34], [8.98, 6.72, 2.11], [1.98, 6.26, 5.83], [3.11, 3.51, 3.03], [4.93, 1.0, 0.28], [4.06, 8.97, 9.75], [6.89, 1.87, 8.93], [3.42, 6.38, 8.7], [5.27, 6.55, 6.68], [5.23, 4.02, 9.02], [10.23, 2.88, 10.12], [7.82, 9.32, 3.57], [3.79, 0.99, 7.98], [6.46, 9.41, 7.58], [1.26, 2.74, 7.92], [8.33, 1.01, 0.88], [5.64, 3.4, 1.16], [1.45, 8.33, 9.09]], "Sn": [[4.32, 10.26, 3.76], [2.59, 9.93, 8.58], [7.33, 8.68, 5.51], [8.68, 9.67, 0.11], [1.13, 9.3, 5.35], [9.64, 2.48, 1.52], [1.98, 4.64, 1.49], [10.09, 6.6, 5.84], [3.31, 7.3, 2.69], [4.97, 7.82, 8.33], [4.15, 2.18, 1.79], [7.12, 7.75, 2.48], [7.66, 0.7, 7.47], [2.59, 4.73, 4.67]], "Zn": [[1.47, 10.23, 1.22], [0.05, 3.72, 6.52], [8.22, 5.67, 0.63], [3.77, 7.48, 5.65], [10.21, 8.81, 8.39], [1.71, 2.37, 9.79], [5.18, 5.39, 0.05], [7.08, 1.89, 4.15], [1.49, 1.91, 3.51], [6.51, 4.36, 2.6], [6.71, 1.86, 0.5], [9.49, 5.03, 3.13], [2.31, 7.17, 10.37], [7.9, 6.86, 8.52], [1.71, 6.64, 7.8], [0.14, 7.69, 2.32], [7.15, 3.78, 8.89], [2.37, 1.83, 6.56], [4.88, 10.51, 6.63], [4.93, 2.6, 5.35], [5.13, 9.63, 0.64], [10.28, 1.61, 8.54], [4.28, 4.99, 7.64], [9.39, 10.39, 3.1], [4.79, 2.11, 9.12], [10.35, 4.73, 9.37], [5.93, 5.59, 5.08], [9.64, 1.33, 5.32]]}}, "density": {"method": "The volume that VASP's r²SCAN+rVV10 gave after the learned potential's quench.", "known_error": "It was 4% from the measured density (root mean square) in 45 oxide glasses and dense films.", "g_per_cm3": 6.23}, "thermal_conductivity": {"method": "Calculated by the harmonic theory of Allen and Feldman, in r²SCAN+rVV10 without spin, by our plane-wave PAW DFT code. That relaxed the cell's atoms again at its volume, to 0.003 eV/Å, and found its force constants by perturbation theory, at 500 eV and Γ. They were interpolated to 4×4×4 wavevectors, with the long-ranged forces of the Born charges. A mode's diffusivity sums its couplings to the others by the heat flux, and we gave that sum's delta function a Gaussian's standard deviation of 1 meV, which is four spacings of the lower half of the modes. The modes have Bose–Einstein statistics, and the structure is frozen at every temperature. Anharmonicity, the long free paths of sound waves, any electrons' heat and a film's interfaces are left out.", "known_error": "It usually reads low, and it failed its check on films. For about 55 bulk oxide glasses at room temperature, it gave a median 0.8 of the measured value, and 0.65 to 1.1 for eight in ten. About a quarter of those were measured as diffusivities, which we multiplied by our own heat capacities. For 19 oxide and nitride films the median was 0.8 too, but that range was 0.5 to 1.6, and it predicted the changes between one laboratory's films no better than assuming none. In–Zn and In–Ga–Zn oxides read 0.45 to 0.75, and no oxide of Hf or Zr could be checked. Other temperatures are nearly unchecked, and the cold values can be much lower still, as Si₃N₄'s was at 100 K.", "at_300_k_w_per_m_k": 0.837, "along_x_y_and_z_at_300_k_w_per_m_k": [0.766, 0.886, 0.86], "by_temperature_w_per_m_k": {"100 K": 0.462, "150 K": 0.614, "200 K": 0.717, "250 K": 0.788, "300 K": 0.837, "400 K": 0.896, "500 K": 0.928, "600 K": 0.947}}, "dielectric_response": {"method": "Perturbation theory in r²SCAN+rVV10 by our DFT code, on a shifted 2×2×2 mesh, with the ions' part from the harmonic modes at Γ. One soft mode can dominate that part in a cell.", "known_error": "These weren't themselves checked against measurements. In 356 oxide cells both constants were a median 2% above those of a method in VASP, whose static constant erred by about 25% against measured oxides. That one was 1.6 to 1.8 times too high for five of nine films with much La or Zr, and only 0.4 to 0.6 of the four highest measured constants, those of Nb₂O₅, SrTa₂O₆, LaLuO₃ and a bismuth borate.", "electronic_dielectric_constant": 4.29, "static_dielectric_constant": 15.2, "mean_born_charges_e": {"O": -2.09, "Sn": 3.97, "Zn": 2.19}}, "run_times": ["r²SCAN+rVV10 relaxation, perturbation theory with a field and Allen–Feldman sums in our DFT code (98 atoms): 524 s on 16 vCPUs (AMD EPYC)."]}